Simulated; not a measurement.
{"material": "amorphous Sc₂Ti₂O₇ on monolayer MoS₂", "family": "amorphous insulators on monolayer channels", "design": {"channel": "MoS2", "host": "Ti", "guest": "Sc", "share": 0.5, "nitrogen": 0}, "what": "one periodic stack of amorphous Sc₂Ti₂O₇ and monolayer MoS₂, with two interfaces", "formula": "Mo12Sc22Ti22H8O81S24", "method": "A stack is periodic, with one perfect trigonal prismatic sheet of 12 formula units between the two faces of a film of the insulator. The film was melted and quenched alone by the learned potential PET-MAD, with every mass set to 25 u, and four hydrogens on each face, which extra anions balance (two H₂O in an oxide). Restraints kept it within 21 Å, the anions apart, and each hydrogen on an anion near its face. That potential, with D3's dispersion, laid the sheet on the film and set the stack's height. Then r²SCAN+rVV10 relaxed its atoms for up to about eight steps at Γ, and r²SCAN at one other k-point lined up the sheet and the film's middle by the potentials at their atoms. The insulator's edges are medians over 6 cells of the glass alone, which PET-MAD quenched and r²SCAN relaxed. They are from PBE0 with 1/ε∞ of exact exchange, in one snapshot of PET-MAD's zero-point and 300 K vibrations. The sheet is cut from the 2H crystal, as r²SCAN+rVV10 relaxes that. Its edges are the free sheet's in HSE06, each moved as spin–orbit coupling moves r²SCAN's. The code is our DFT code, but for the crystal, the spin–orbit shifts and the glass's ε∞, which are VASP's.", "check_against_measurements": {"summary": "This method failed its check, against 20 barriers for holes by photoemission on MoS₂ and WS₂ of one or more layers. A change of insulator was 1.31 eV off (root mean square), where 0.5 was allowed and predicting no change gives 1.28. The values were 1.0 eV off, and the worst, one each of TiO₂ and ZnO, 2.5 eV. Three changes of channel on silica were 0.95 eV off, against 0.57. Six conduction edges by internal photoemission were from 0.4 eV too low to 1.4 eV too high. These figures are from before hydrogen was tethered to the anions in the melt. The channel's gap, which the barrier for electrons subtracts, is unchecked, as are the density, the permittivity and the bonds.", "properties": {}}, "caveats": ["The barriers rest on the dipoles of the film's faces, which the potential and the assumed amount of hydrogen set, and the standard errors leave that out. The potential feels no long-range field, and nothing keeps a film unpolarised. So a stack's barriers are for the film's middle, between faces whose own can differ by 2 eV. An insulator that is grown on a sheet may meet it quite differently, and its screening of the sheet's gap isn't included.", "A stack has a gap if r²SCAN gives it over 0.3 eV at its one k-point. The others are averaged in, and the mean is unsound if they are the majority.", "By our own rule, a cell is partly crystallised if its cations' strongest Bragg peak is over half a perfect crystal's. Glassy ones have 0.15 to 0.4 of it, and some lie between.", "The hybrid's gaps of these glasses can miss those of real films by about 2 eV either way. Silica's is 9.9 eV against a measured 8.9 (Afanas'ev and Stesmans, 2000).", "The quick quench leaves defects in some films, such as molecules of water, or silicon with under four anions."], "against_photoemission": "This very pair wasn't compared. In the check's TiO₂ on monolayer MoS₂, the barrier for holes is within 0.1 eV of one group's measured value. In the check's TiO₂ on multilayer MoS₂, the barrier for holes is 2.49 eV above one group's measured value. Those two groups' measurements conflict by about 2.5 eV, once the calculated change with thickness is allowed for. This design may miss by another amount.", "this_stack": {"electron_barrier_ev": 1.141, "hole_barrier_ev": 1.855, "r2scan_gap_at_one_k_point_ev": 2.13}, "mean_of_all_stacks": {"electron_barrier_ev": 1.314, "hole_barrier_ev": 1.682, "percent_with_a_gap": 100.0}, "partly_crystallised": false, "strongest_bragg_peak_of_the_cations": 0.434, "closest_pair_across_without_hydrogen": {"atoms": "S–O", "angstrom": 3.14}, "hydrogens_on_no_anion": 0, "oxygens_with_two_or_more_hydrogens": 1, "quench_ps": 14.7, "structure_from_learned_potential": {"lattice_angstrom": [[11.0, 0.0, 0.0], [-5.5, 9.526, 0.0], [0.0, 0.0, 23.302]], "sites_fractional": [["Mo", 0.1702, 0.6737, 0.0705], ["S", 0.836, 0.3394, 0.0045], ["S", 0.8382, 0.3413, 0.138], ["Mo", 0.337, 0.0074, 0.0705], ["S", 0.0031, 0.6731, 0.004], ["S", 0.0039, 0.6738, 0.1377], ["Mo", 0.1712, 0.1727, 0.07], ["S", 0.8366, 0.8393, 0.0042], ["S", 0.8372, 0.8392, 0.1378], ["Mo", 0.3373, 0.5063, 0.0707], ["S", 0.003, 0.172, 0.0038], ["S", 0.0049, 0.172, 0.1361], ["Mo", 0.5039, 0.8399, 0.0712], ["S", 0.1706, 0.5064, 0.0037], ["S", 0.1702, 0.507, 0.1371], ["Mo", 0.5041, 0.3403, 0.0711], ["S", 0.1701, 0.0057, 0.0036], ["S", 0.1704, 0.007, 0.1371], ["Mo", 0.6708, 0.6728, 0.0711], ["S", 0.3383, 0.3401, 0.0039], ["S", 0.337, 0.3401, 0.1373], ["Mo", 0.8371, 0.0053, 0.0711], ["S", 0.5046, 0.6738, 0.0042], ["S", 0.5036, 0.6729, 0.1378], ["Mo", 0.6705, 0.174, 0.072], ["S", 0.3381, 0.8407, 0.0039], ["S", 0.3371, 0.8415, 0.1368], ["Mo", 0.8369, 0.5068, 0.0711], ["S", 0.5049, 0.1741, 0.0045], ["S", 0.5028, 0.174, 0.138], ["Mo", 0.0035, 0.8399, 0.0707], ["S", 0.6706, 0.5065, 0.0044], ["S", 0.6708, 0.5069, 0.1379], ["Mo", 0.0035, 0.3393, 0.0704], ["S", 0.6711, 0.0084, 0.0062], ["S", 0.6705, 0.0063, 0.1385], ["O", 0.2088, 0.6026, 0.6514], ["O", 0.4331, 0.5834, 0.586], ["O", 0.6878, 0.1967, 0.6669], ["O", 0.3854, 0.7863, 0.4603], ["O", 0.0083, 0.5364, 0.5571], ["Ti", 0.2772, 0.8736, 0.2957], ["Ti", 0.316, 0.8927, 0.4153], ["Ti", 0.1527, 0.069, 0.3355], ["Sc", 0.818, 0.7895, 0.3644], ["Ti", 0.4742, 0.0435, 0.6991], ["Ti", 0.9614, 0.3521, 0.5223], ["O", 0.4656, 0.1879, 0.7453], ["O", 0.3249, 0.8862, 0.7222], ["Sc", 0.8256, 0.5315, 0.529], ["O", 0.9008, 0.218, 0.5792], ["O", 0.6244, 0.925, 0.8821], ["Ti", 0.5808, 0.3929, 0.7592], ["O", 0.3896, 0.1012, 0.6352], ["O", 0.4178, 0.3399, 0.8075], ["O", 0.9979, 0.2213, 0.4782], ["O", 0.1671, 0.2942, 0.5998], ["Ti", 0.6533, 0.4777, 0.3323], ["O", 0.6927, 0.9835, 0.4735], ["Sc", 0.2858, 0.6802, 0.7386], ["Ti", 0.295, 0.1404, 0.7845], ["Ti", 0.2643, 0.3782, 0.788], ["Ti", 0.0141, 0.8708, 0.4701], ["Ti", 0.2095, 0.5856, 0.3069], ["Sc", 0.1847, 0.6515, 0.5024], ["O", 0.6948, 0.7113, 0.6543], ["O", 0.459, 0.0258, 0.2706], ["O", 0.7517, 0.174, 0.2713], ["O", 0.2702, 0.0262, 0.3851], ["Ti", 0.2676, 0.193, 0.648], ["O", 0.6809, 0.3811, 0.5889], ["Sc", 0.8625, 0.0748, 0.411], ["Sc", 0.5782, 0.5072, 0.4545], ["O", 0.1964, 0.0724, 0.7152], ["O", 0.5311, 0.9266, 0.6564], ["Sc", 0.1559, 0.3802, 0.4249], ["O", 0.9712, 0.0039, 0.3513], ["O", 0.5254, 0.3391, 0.3903], ["Ti", 0.4221, 0.7525, 0.6166], ["O", 0.8255, 0.637, 0.3188], ["O", 0.6037, 0.6035, 0.372], ["O", 0.2748, 0.3317, 0.7013], ["O", 0.9877, 0.786, 0.4007], ["O", 0.8559, 0.5984, 0.6413], ["O", 0.3109, 0.5487, 0.3696], ["Sc", 0.956, 0.0417, 0.7594], ["O", 0.572, 0.8534, 0.5636], ["O", 0.1588, 0.9391, 0.283], ["O", 0.3094, 0.7986, 0.5725], ["O", 0.1829, 0.7443, 0.3597], ["O", 0.6868, 0.885, 0.3555], ["O", 0.255, 0.7288, 0.2538], ["O", 0.237, 0.2493, 0.3786], ["Sc", 0.6208, 0.0142, 0.3191], ["O", 0.1761, 0.4678, 0.7554], ["O", 0.5452, 0.6719, 0.4671], ["Sc", 0.6687, 0.284, 0.426], ["O", 0.0811, 0.6633, 0.7342], ["O", 0.1805, 0.8324, 0.4781], ["O", 0.34, 0.0894, 0.525], ["O", 0.1451, 0.1956, 0.8031], ["O", 0.4853, 0.054, 0.4444], ["O", 0.4744, 0.7614, 0.7928], ["Sc", 0.2074, 0.9201, 0.5726], ["O", 0.6052, 0.064, 0.7625], ["O", 0.2302, 0.2034, 0.2733], ["Ti", 0.4992, 0.2103, 0.5619], ["O", 0.4423, 0.6728, 0.6906], ["O", 0.0604, 0.517, 0.4391], ["Ti", 0.6116, 0.713, 0.7242], ["O", 0.0214, 0.4952, 0.3119], ["Ti", 0.3111, 0.4214, 0.5503], ["O", 0.995, 0.2661, 0.37], ["Sc", 0.4992, 0.7289, 0.3951], ["O", 0.0937, 0.809, 0.644], ["O", 0.6859, 0.6068, 0.5375], ["O", 0.935, 0.4189, 0.6758], ["O", 0.5873, 0.4145, 0.6825], ["O", 0.844, 0.8727, 0.4527], ["O", 0.9508, 0.1863, 0.7034], ["O", 0.411, 0.3286, 0.5907], ["O", 0.3249, 0.5042, 0.85], ["O", 0.1313, 0.0512, 0.604], ["O", 0.2395, 0.9776, 0.8118], ["O", 0.7357, 0.8855, 0.7536], ["Sc", 0.111, 0.8636, 0.7397], ["O", 0.782, 0.5326, 0.444], ["Sc", 0.1109, 0.3707, 0.6747], ["Sc", 0.8103, 0.2313, 0.7429], ["O", 0.9712, 0.7859, 0.5431], ["O", 0.8376, 0.114, 0.8068], ["Ti", 0.875, 0.2954, 0.3219], ["O", 0.588, 0.0987, 0.5562], ["O", 0.2538, 0.476, 0.265], ["O", 0.9998, 0.2708, 0.2576], ["O", 0.7341, 0.1528, 0.3814], ["O", 0.1886, 0.4683, 0.5157], ["O", 0.5462, 0.3115, 0.493], ["O", 0.5291, 0.4307, 0.2772], ["Ti", 0.7522, 0.3974, 0.6639], ["O", 0.113, 0.0574, 0.4828], ["Ti", 0.6563, 0.9604, 0.8057], ["Sc", 0.5879, 0.5229, 0.6111], ["Sc", 0.7107, 0.0557, 0.609], ["O", 0.4304, 0.8739, 0.3537], ["O", 0.7747, 0.3901, 0.3511], ["Ti", 0.5318, 0.955, 0.4999], ["Ti", 0.9009, 0.8093, 0.6289], ["O", 0.7432, 0.3833, 0.7542], ["O", 0.8049, 0.3311, 0.4939], ["Sc", 0.0172, 0.1129, 0.5527], ["Sc", 0.959, 0.593, 0.3786], ["Sc", 0.701, 0.802, 0.5178], ["O", 0.9691, 0.8728, 0.799], ["Ti", 0.0468, 0.6199, 0.6584], ["O", 0.348, 0.3769, 0.4777], ["O", 0.9443, 0.8968, 0.6926], ["Sc", 0.3433, 0.194, 0.4468], ["O", 0.8467, 0.9362, 0.5839], ["Sc", 0.349, 0.3977, 0.3132], ["O", 0.6179, 0.5826, 0.7677], ["H", 0.2363, 0.1693, 0.236], ["H", 0.0992, 0.3441, 0.2516], ["H", 0.9494, 0.2456, 0.2218], ["H", 0.4764, 0.0909, 0.2398], ["H", 0.6928, 0.9862, 0.9097], ["H", 0.4495, 0.6992, 0.8261], ["H", 0.8757, 0.7921, 0.7989], ["H", 0.3877, 0.4932, 0.8754]]}, "structure_after_r2scan": {"lattice_angstrom": [[11.0, 0.0, 0.0], [-5.5, 9.526, 0.0], [0.0, 0.0, 23.302]], "sites_fractional": [["Mo", 0.253, 0.7396, 0.068], ["S", 0.9195, 0.4065, 0.0011], ["S", 0.9208, 0.4068, 0.1352], ["Mo", 0.4205, 0.0727, 0.0683], ["S", 0.0862, 0.7394, 0.0009], ["S", 0.0864, 0.7397, 0.1352], ["Mo", 0.2542, 0.2399, 0.0673], ["S", 0.9197, 0.9054, 0.0009], ["S", 0.9203, 0.9065, 0.1353], ["Mo", 0.4195, 0.5727, 0.0679], ["S", 0.0872, 0.2397, 0.0003], ["S", 0.0885, 0.24, 0.1339], ["Mo", 0.5862, 0.9057, 0.0681], ["S", 0.2533, 0.5734, 0.0006], ["S", 0.253, 0.5731, 0.1346], ["Mo", 0.5866, 0.4063, 0.0682], ["S", 0.2539, 0.0722, 0.0009], ["S", 0.2534, 0.0733, 0.1349], ["Mo", 0.7533, 0.7395, 0.0684], ["S", 0.4208, 0.4069, 0.0005], ["S", 0.4194, 0.4061, 0.1349], ["Mo", 0.9208, 0.0727, 0.0677], ["S", 0.5868, 0.7394, 0.0013], ["S", 0.5858, 0.7389, 0.1353], ["Mo", 0.7534, 0.2401, 0.0683], ["S", 0.4199, 0.9063, 0.0011], ["S", 0.4197, 0.9054, 0.1352], ["Mo", 0.9199, 0.5731, 0.0682], ["S", 0.5867, 0.2395, 0.0013], ["S", 0.5868, 0.2398, 0.1356], ["Mo", 0.0863, 0.9059, 0.068], ["S", 0.7532, 0.5731, 0.0012], ["S", 0.7531, 0.5727, 0.1355], ["Mo", 0.087, 0.4066, 0.0675], ["S", 0.7537, 0.0735, 0.0017], ["S", 0.7542, 0.0727, 0.1349], ["O", 0.1872, 0.5866, 0.6523], ["O", 0.4104, 0.5649, 0.587], ["O", 0.6673, 0.1791, 0.6676], ["O", 0.3622, 0.7674, 0.4608], ["O", 0.9861, 0.5184, 0.557], ["Ti", 0.2542, 0.8582, 0.2968], ["Ti", 0.2938, 0.8717, 0.4156], ["Ti", 0.1314, 0.0519, 0.3365], ["Sc", 0.7956, 0.772, 0.3641], ["Ti", 0.4525, 0.0256, 0.6999], ["Ti", 0.9395, 0.3326, 0.5234], ["O", 0.4455, 0.17, 0.7473], ["O", 0.303, 0.8675, 0.7229], ["Sc", 0.8027, 0.5121, 0.53], ["O", 0.8797, 0.1994, 0.5802], ["O", 0.5953, 0.9158, 0.8849], ["Ti", 0.5586, 0.3753, 0.7603], ["O", 0.3727, 0.0893, 0.6371], ["O", 0.3942, 0.3236, 0.8072], ["O", 0.9754, 0.2017, 0.4788], ["O", 0.1452, 0.276, 0.6005], ["Ti", 0.6316, 0.4588, 0.333], ["O", 0.669, 0.9638, 0.4745], ["Sc", 0.2632, 0.6617, 0.74], ["Ti", 0.2734, 0.1226, 0.7853], ["Ti", 0.2394, 0.3583, 0.7877], ["Ti", 0.9899, 0.8515, 0.4701], ["Ti", 0.1892, 0.5682, 0.3046], ["Sc", 0.1618, 0.6312, 0.5026], ["O", 0.6717, 0.6932, 0.6559], ["O", 0.4366, 0.0209, 0.2783], ["O", 0.7279, 0.1552, 0.2724], ["O", 0.2463, 0.0073, 0.3862], ["Ti", 0.2467, 0.1747, 0.6483], ["O", 0.6581, 0.3626, 0.5901], ["Sc", 0.8395, 0.0557, 0.412], ["Sc", 0.5569, 0.4889, 0.4554], ["O", 0.1774, 0.0538, 0.7156], ["O", 0.5094, 0.9099, 0.6568], ["Sc", 0.1337, 0.3622, 0.4247], ["O", 0.9498, 0.9867, 0.3529], ["O", 0.5048, 0.3204, 0.3912], ["Ti", 0.3993, 0.7341, 0.6176], ["O", 0.804, 0.6183, 0.3196], ["O", 0.5819, 0.5849, 0.3725], ["O", 0.2515, 0.3124, 0.702], ["O", 0.9648, 0.7683, 0.4004], ["O", 0.8332, 0.5794, 0.6417], ["O", 0.288, 0.5292, 0.3683], ["Sc", 0.9317, 0.0237, 0.7609], ["O", 0.5497, 0.8349, 0.5645], ["O", 0.1356, 0.9222, 0.2832], ["O", 0.2882, 0.782, 0.5727], ["O", 0.1601, 0.7284, 0.3595], ["O", 0.665, 0.8674, 0.357], ["O", 0.2375, 0.7164, 0.2536], ["O", 0.2154, 0.2323, 0.3791], ["Sc", 0.5972, 0.9966, 0.3209], ["O", 0.1518, 0.4485, 0.7547], ["O", 0.5212, 0.6524, 0.4678], ["Sc", 0.6476, 0.2641, 0.4268], ["O", 0.0587, 0.646, 0.7352], ["O", 0.1563, 0.8118, 0.4785], ["O", 0.3192, 0.0695, 0.5257], ["O", 0.121, 0.1754, 0.8031], ["O", 0.4629, 0.0351, 0.4441], ["O", 0.4531, 0.7434, 0.7939], ["Sc", 0.1804, 0.8979, 0.5704], ["O", 0.5839, 0.045, 0.7629], ["O", 0.211, 0.186, 0.2735], ["Ti", 0.478, 0.1926, 0.5629], ["O", 0.4202, 0.6566, 0.6916], ["O", 0.0402, 0.5, 0.4385], ["Ti", 0.5891, 0.6963, 0.7264], ["O", 0.0011, 0.4777, 0.3117], ["Ti", 0.2892, 0.4027, 0.5507], ["O", 0.9728, 0.2479, 0.3706], ["Sc", 0.4764, 0.7094, 0.3951], ["O", 0.0716, 0.7909, 0.6439], ["O", 0.6624, 0.5876, 0.5385], ["O", 0.9137, 0.4014, 0.6765], ["O", 0.5641, 0.3958, 0.6834], ["O", 0.8206, 0.8542, 0.4532], ["O", 0.9258, 0.1664, 0.7039], ["O", 0.3891, 0.3106, 0.5907], ["O", 0.2989, 0.4866, 0.8493], ["O", 0.1108, 0.0332, 0.6042], ["O", 0.2177, 0.9603, 0.8131], ["O", 0.7135, 0.8672, 0.7566], ["Sc", 0.0897, 0.8459, 0.7411], ["O", 0.7611, 0.5158, 0.4448], ["Sc", 0.0858, 0.3512, 0.6745], ["Sc", 0.7877, 0.2138, 0.7444], ["O", 0.9478, 0.7676, 0.5436], ["O", 0.8155, 0.0967, 0.8085], ["Ti", 0.8536, 0.2774, 0.322], ["O", 0.5668, 0.081, 0.5567], ["O", 0.2318, 0.4576, 0.2633], ["O", 0.9751, 0.2478, 0.2569], ["O", 0.7127, 0.1345, 0.3822], ["O", 0.1648, 0.4477, 0.5158], ["O", 0.525, 0.2927, 0.4937], ["O", 0.5074, 0.411, 0.278], ["Ti", 0.7305, 0.3797, 0.6651], ["O", 0.0918, 0.0378, 0.484], ["Ti", 0.6341, 0.9445, 0.8085], ["Sc", 0.5644, 0.505, 0.6124], ["Sc", 0.6887, 0.0385, 0.6102], ["O", 0.4074, 0.8504, 0.3544], ["O", 0.7551, 0.3726, 0.3524], ["Ti", 0.5084, 0.9362, 0.501], ["Ti", 0.8769, 0.7914, 0.6299], ["O", 0.7217, 0.3656, 0.7548], ["O", 0.7832, 0.3129, 0.4946], ["Sc", 0.9958, 0.094, 0.5532], ["Sc", 0.9375, 0.5755, 0.3788], ["Sc", 0.6774, 0.7829, 0.5184], ["O", 0.9482, 0.8562, 0.8001], ["Ti", 0.025, 0.6034, 0.6593], ["O", 0.3263, 0.3578, 0.4783], ["O", 0.9231, 0.8796, 0.6936], ["Sc", 0.3223, 0.1752, 0.4476], ["O", 0.8245, 0.9178, 0.5846], ["Sc", 0.3268, 0.3793, 0.313], ["O", 0.5976, 0.5655, 0.7685], ["H", 0.2189, 0.1513, 0.2365], ["H", 0.0734, 0.3199, 0.2491], ["H", 0.9202, 0.2199, 0.2222], ["H", 0.4558, 0.0952, 0.2516], ["H", 0.66, 0.9785, 0.9135], ["H", 0.426, 0.6809, 0.8272], ["H", 0.8549, 0.775, 0.7997], ["H", 0.3553, 0.4722, 0.8772]]}, "definitions": "The barrier for holes is the channel's valence edge less the insulator's, and that for electrons is the insulator's conduction edge less the channel's. By our own rule, the glass's valence edge passes over one filled level for every 20 anions, which in oxides usually puts it 0.2 to 0.7 eV under the highest, and with nitrogen can put it further. Its conduction edge passes over up to as many empty levels that are spread over fewer than ten atoms.", "run_times": ["r²SCAN and HSE06 on the channel in our DFT code, 2 runs (3 to 12 atoms): 8 to 30 s each on 16 vCPUs (AMD EPYC, Intel Xeon).", "melt, quench and vibrations of the glass with PET-MAD, 6 runs (110 atoms): 2,311 to 3,301 s each on 4 vCPUs (AMD EPYC).", "r²SCAN relaxation of the glass in our DFT code, 6 runs (110 atoms): 186 to 826 s each on 16 vCPUs (AMD EPYC, Intel Xeon).", "levels of the glass in our DFT code, once with HSE06 and twice with dielectric-dependent PBE0, 6 runs (110 atoms): 238 to 871 s each on 16 vCPUs (AMD EPYC, Intel Xeon).", "melt and quench of the film with PET-MAD, 16 runs (133 atoms): 945 to 2,440 s each on 4 vCPUs (AMD EPYC, Intel Xeon).", "relaxation of the sheet on the film with PET-MAD and D3, 16 runs (169 atoms): 344 to 1,598 s each on 4 vCPUs (AMD EPYC, Intel Xeon).", "r²SCAN+rVV10 relaxation of the stack in our DFT code, 16 runs (169 atoms): 71 to 302 s each on 16 vCPUs (AMD EPYC, Intel Xeon)."]}